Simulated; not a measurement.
{"formula": "Ba3Tb2O5Cl2", "space_group": "I4/mmm", "property": "Seebeck coefficient against doping and temperature", "of": {"carriers": "holes"}, "method": {"name": "Boltzmann equation at a constant relaxation time, on HSE06's bands without spin–orbit coupling, as our own script fitted them to its levels and r²SCAN's", "program": "Our DFT code and BoltzTraP2 26.3.1", "known_error": "In our only tests with gaps over 1 eV in r²SCAN, on three oxides and TiCoSb, whose gaps reach 2.2 eV, it fell short of all 14 measured coefficients, typically by a third. Those tests were with spin–orbit coupling. Our checks add no k-points between the lines that a note describes, so a value can occasionally be off by several times what they show, above all where many bands cross near an edge, as in a supercell."}, "notes": ["Each mass is that of one parabolic band with as many holes and the same conductivity or Seebeck coefficient.", "While one sign of carrier conducts, the coefficient depends on how the relaxation time changes with energy, and not on its length. The second set of values has scattering in proportion to the density of states, which in doped crystals missed measurements by more, nearly always falling short, and sometimes had the wrong sign.", "Doping only moves the Fermi level in the static crystal's bands, which is crude at 10²¹ per cm³. Phonon drag and polarons are left out, and whether the crystal can be so doped or so heated isn't calculated.", "The remaining notes are on the crystal's structure and ground state.", "Tb is calculated as trivalent, with its 4f electrons held in the core, so their moment and levels are left out. Its PAW file is pslibrary's, regenerated with an added f projector that was set by agreement with VASP.", "Tb's filled 4f level can really lie above the anions' bands, and narrow the gap greatly.", "The gap in r²SCAN is usually too narrow, unless a real 4f level lies inside it."], "caution": "Some of these results are doubtful; see the notes after them.", "values": {"net_doping_per_cm3": [1e+18, 1e+19, 1e+20, 1e+21], "seebeck_coefficient_microvolt_per_K": {"300 K": [651, 454, 261, 101], "600 K": [749, 550, 354, 170], "900 K": [796, 598, 400, 208]}, "seebeck_coefficient_with_scattering_by_density_of_states_microvolt_per_K": {"300 K": [599, 401, 207, 56], "600 K": [686, 488, 291, 110], "900 K": [738, 540, 342, 152]}, "seebeck_coefficient_by_axis_microvolt_per_K": {"a": {"300 K": [652, 454, 261, 101], "600 K": [749, 551, 354, 170], "900 K": [796, 598, 400, 208]}, "c": {"300 K": [null, null, null, null], "600 K": [null, null, null, null], "900 K": [null, null, null, null]}}, "conductivity_over_relaxation_time_1e18_per_ohm_m_s": {"300 K": [0.022, 0.22, 2.2, 19], "600 K": [0.018, 0.18, 1.8, 17], "900 K": [0.015, 0.15, 1.5, 14]}, "conductivity_over_relaxation_time_by_axis_1e18_per_ohm_m_s": {"a": {"300 K": [0.033, 0.33, 3.2, 29], "600 K": [0.027, 0.27, 2.7, 25], "900 K": [0.023, 0.23, 2.2, 21]}, "c": {"300 K": [null, null, null, null], "600 K": [null, null, null, null], "900 K": [null, null, null, null]}}, "fermi_level_below_the_valence_band_top_eV": {"300 K": [-0.13, -0.07, -0.01, 0.09], "600 K": [-0.33, -0.21, -0.09, 0.06], "900 K": [-0.55, -0.37, -0.19, 0.01]}, "conductivity_mass_in_electron_masses": {"300 K": [1.3, 1.3, 1.3, 1.5], "600 K": [1.5, 1.5, 1.6, 1.7], "900 K": [1.9, 1.9, 1.9, 2.0]}, "seebeck_mass_in_electron_masses": {"300 K": [3.4, 3.4, 3.4, 3.7], "600 K": [3.6, 3.6, 3.6, 3.7], "900 K": [3.5, 3.5, 3.5, 3.4]}, "highest_power_factor_over_relaxation_time_1e10_W_per_m_K2_s": {"300 K": 21, "600 K": 48, "900 K": 60}, "doping_at_that_power_factor_per_cm3": {"300 K": 6e+20, "600 K": 1e+21, "900 K": 1e+21}, "seebeck_coefficient_at_that_power_factor_microvolt_per_K": {"300 K": 136, "600 K": 170, "900 K": 208}, "gap_of_these_bands_eV": 5.0}, "structure": {"cell": {"a": 4.444, "c": 24.975}, "sites": [["Ba", "2a", 0, 0, 0], ["Ba", "4e", 0, 0, 0.162], ["Tb", "4e", 0, 0, 0.4141], ["O", "2b", 0, 0, 0.5], ["O", "8g", 0, 0.5, 0.0975], ["Cl", "4e", 0, 0, 0.2944]], "relaxed_in": "r²SCAN", "starting_structure": "a calculated one from the Open Quantum Materials Database"}, "ground_state": {"method": "r²SCAN", "program": "our DFT code", "energy_above_hull_meV_per_atom": 6, "magnetic_order_without_4f_moments": "none"}, "notes_on_the_results": {"notes": ["The bands are r²SCAN's, corrected by a fit to HSE06's own levels at 54 k-points. Near the edges the fit misses a point that is left out of it by about 2 meV, on average.", "The bands have a gap of 5.00 eV, against a gap of 4.00 eV in r²SCAN. The 4f electrons of Tb are held in the core. That leaves out their moments, which would scatter the carriers, and their levels, which may lie in the gap and trap them.", "These bands leave out spin–orbit coupling, which our DFT code can't give with the PAW files that we made to hold 4f in the core. It would change the coefficient wherever it splits or moves a band's edge. In VASP's r²SCAN, the bands have a gap of 3.90 eV with it, and a gap of 4.02 eV without.", "The sums count the calculated bands' states within 1.2 eV of the band edges, with BoltzTraP2's limit on the Fermi function's argument (fd._FD_XMAX) set to 60. For the second set, our script finds the mean squared velocity at each energy in bins of 0.005 meV, on up to eight randomly shifted k-meshes.", "BoltzTraP2 interpolated the bands from 381 k-points that symmetry leaves distinct, and misses further points near the edges by about 1 meV. The crystal's lattice planes lie up to 12.5 Å apart, so each k-point near a band edge was put on a line of 16 across the zone, at right angles to those planes. As a check, the sums were repeated with lines of half as many, and with a Fourier series that is smoother from one line to the next, each time with other random shifts. That changes the given tables of Seebeck coefficients and conductivities by 5% or less, with a coefficient's size taken as at least 86 μV/K and at most 500. Any that it changes by over 5%, or doesn't give, is null, as is an axis's coefficient wherever its conductivity is. So is any mass or power factor that rests on one, or itself changes by over 10%, or whose best doping isn't settled. The values along an axis are null wherever it conducts under 2% as well as the best, since the fit's errors of a few meV can exceed the bands' own dispersion along it.", "The values without an axis are for grains of all orientations side by side. It can conduct under 5% as well along c as it does at best, so the coefficient there is of little use.", "The highest power factor is sought among the dopings of 10¹⁷ to 10²¹ per cm³ that give the coefficient the carriers' own sign, and leave the Fermi level within 0.5 eV of the gap. At 600 and 900 K it is still rising at one of those limits."]}, "run_times": {"this_property": ["Our DFT code, r²SCAN single point with band energies, 5 runs (12 atoms, 49 k-points): from 6 s (bands at 4 k-points) to 26 s (bands at 68 k-points) on 4 vCPUs, summing to 71 s.", "Gaussian-process model of a hybrid's correction to the bands, 3 runs: 1 to 2 s each on 4 vCPUs (Intel Xeon), summing to 5 s.", "Our DFT code, HSE06 single point with band energies, 2 runs (12 atoms, 25 k-points, light settings): 2.6 min (bands at 20 k-points) and 3.5 min (bands at 28 k-points) on 16 vCPUs (AMD EPYC).", "Our DFT code, r²SCAN single point with band energies, 2 runs (12 atoms, 49 k-points, bands at 136 k-points): 37 to 49 s each on 16 vCPUs (Intel Xeon).", "BoltzTraP2, band interpolation and Boltzmann transport, 3 runs (12 atoms): from 37 s to 42 s (both of those: 19 bands, 381 irreducible k-points) on 4 vCPUs (AMD EPYC), summing to 2.0 min.", "Together these used 2.2 vCPU-hours."]}}